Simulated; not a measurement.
{"formula": "SrAgAl3", "space_group": "I4mm", "property": "orbital make-up of the electronic states", "method": {"name": "r²SCAN, with Löwdin's projections of the states", "program": "our DFT code", "known_error": "In our tests on 61 crystals, our DFT code and VASP agreed within 0.05 eV on a centre and 1 point on a share nine times in ten, but another choice of orbitals often changes a share by 10 to 60% of itself, and typically moves a centre by 0.1 eV, or by 0.3 for an early metal's d and 0.7 for a metal's p."}, "notes": ["Our DFT code projects the states on free atoms' orbitals, made orthogonal by Löwdin's method, and our own script averages over energy, so counts and shares are approximate.", "A shell's centre is the mean energy of the middle 80% of its filled states, over all its element's atoms, and its marks are the means around their 10% and 90% points. Its count includes its share of the bonds, so a formally empty shell has one too.", "Energies are from the Fermi level, and states are counted down to −12 eV, or −17 for Al 3p. A shell may have gaps between its marks, so its centre is a mean and needn't be a level. Weight in a distant band can pull a mark far out, and the centre too.", "Densities of states are of both spins, and are converged to about 5%, except beside narrow peaks and in dips. Those at the Fermi level are averaged over about 0.1 eV, so beside a steep edge they take in its tail.", "The rest of the states lies in shells that aren't named, such as most elements' outer s, or in no orbital, as between the atoms. Most metals' empty p shells aren't projected on, so their neighbours' counts and shares take in part of that weight.", "The empty d shell of Sr is projected on for the shares, and not for the counts.", "The d shell of Sr is wide enough to take in part of the neighbours' states, so its weight at the Fermi level can be too high."], "values": {"filled_shells": {"Ag 4d": {"electrons_per_atom": 9.8, "centre_eV": -5.58, "lower_mark_eV": -6.1, "upper_mark_eV": -4.7}, "Al 3p": {"electrons_per_atom": 2.4, "centre_eV": -2.75, "lower_mark_eV": -6.6, "upper_mark_eV": -0.5}}, "states_at_the_fermi_level_per_eV_per_atom": 0.34, "mean_states_per_eV_per_atom_in_ranges_from_the_fermi_level": {"−1.5 to 0 eV": 0.46, "−0.3 to 0 eV": 0.35, "0 to 0.3 eV": 0.36, "0 to 1.5 eV": 0.28}, "shares_at_the_fermi_level_percent": {"Al 3p": 57, "Sr 4d": 23, "Ag 4d": 3, "the rest": 17}, "states_at_the_fermi_level_per_eV_per_atom_of_its_element": {"Sr 4d": 0.38, "Ag 4d": 0.052, "Al 3p": 0.32}}, "structure": {"cell": {"a": 4.326, "c": 11.644}, "sites": [["Sr", "2a", 0, 0, 0], ["Ag", "2a", 0, 0, 0.3854], ["Al", "2a", 0, 0, 0.6129], ["Al", "4b", 0, 0.5, 0.2515]], "relaxed_in": "r²SCAN", "starting_structure": "a calculated one from the Materials Project"}, "ground_state": {"method": "r²SCAN", "program": "our DFT code", "energy_above_hull_meV_per_atom": 0, "magnetic_order": "none"}, "notes_on_the_results": {"notes": ["Within 1.5 eV of the Fermi level the density of states, per eV and atom and averaged over about 0.1 eV, is highest (0.63) at −1.15 eV. It stays above half of that from −2.73 to +0.42 eV, which reaches beyond those 1.5 eV. Within 1.5 eV of the Fermi level it is lowest (0.18) at +0.80 eV."]}, "run_times": {"this_property": ["Our DFT code, r²SCAN single point with density of states, 2 runs (5 atoms, 9×9×9 k-mesh, 16×16×16 k-mesh for the density of states): 45 to 52 s each on 4 vCPUs (AMD EPYC).", "Of these, the runs added for the analysis of the shells (methods run: r²SCAN) used 3.0 vCPU-minutes.", "Of these, the runs added for the analysis of the Fermi level (methods run: r²SCAN) used 3.5 vCPU-minutes.", "A calculation may also rest on runs that weren't added for it."]}}